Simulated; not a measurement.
{"material": "La4CoCd", "space_group": "F-43m (216)", "method": "Plane-wave PAW DFT in our DFT code, on a perfect, fully ordered crystal, which may really be disordered, or stable only at another pressure or temperature. The main method, r²SCAN, relaxed it at 0 K within its space group, and searched its primitive cell for a lower electronic or magnetic state. Its Fermi surface is in r²SCAN, PBEsol, LAK (the meta-GGA of Lebeda, Aschebrock and Kümmel), HSE06 and r²SCAN with spin–orbit coupling, all from that structure and any moments, with no further search. Spin–orbit coupling is left out unless it's named. The interpolated bands were cut into sheets at a row of energies, for a thermal mean at 295 K, and Chambers's formula was summed over the electrons' semiclassical orbits on them, without magnetic breakdown. Except in any section on phonons, the scattering isn't calculated. Every state is assumed to have either the same mean free path λ or the same relaxation time, whose size then cancels from the weak-field Hall coefficient. In r²SCAN, PBEsol, LAK, HSE06 and r²SCAN with spin–orbit coupling the sheets are the program's coarser ones, since the run with the usual ones failed. The Hall tensors for assumed scattering in r²SCAN, PBEsol, LAK, HSE06 and r²SCAN with spin–orbit coupling, at 295 K, and any bands' parts of them, come instead from further runs, in which our own code summed the weak-field limit of Chambers's formula over the sheets' triangles, with no orbits. Those sheets were cut at the usual accuracy, though in PBEsol without the program's optional refinement.", "definitions": "The Hall tensor R is that of E = (R B) × J, and is negative for electrons. Its mean is a third of its trace. The Hall density is 1/|eR|, from that mean, and counts the carriers only for a single round pocket. ρλ is the resistivity times an equal path, and its mean is that of the mean conductivity. The Hall mobility is the size of the mean R over the mean resistivity, so in an anisotropic metal it mixes directions. It's left out where the anisotropy is extreme, or puts it above the mobility for every choice of axes. The ballistic conductance is per area of the named plane. x lies along a, y in the plane of a and b, and z at right angles to both.", "tests": "Our tests, as shares of a Hall tensor's largest component (or of 0.5e-10 m³/C, if that is more), for assumed scattering: in the main method, finer meshes and sheets moved about 4,000 metals' tensors at 0 K by a median 0.3%, about one in 100 by over 10%, and the worst by 56%. Our own sum over the triangles stands in for the orbits where the usual sheets failed, where ρλ differs over tenfold between directions, or where the tensors at 0 and 295 K lie very far apart. In PBEsol, VASP with BoltzTraP2 repeated 131 cells of up to 8 atoms within a median 2.5% for equal paths and 5% for equal times, though a tenth were over about 20% off, and the worst 73%. The finer settings moved the mean transverse magnetoresistance at 100 T nm by a median 0.3% of itself and up to 20%, where it's over 0.001%. HSE06's k-mesh is twice as coarse as the others', and neither it nor the phonons' meshes were tested.", "lab_check": "Our Hall coefficients missed their lab check, which was fixed beforehand for equal paths. In 15 nonmagnetic compounds at room temperature, two of them silicides and none an aluminide, the main method's differed from the measured ones by a median 59%, with one sign wrong, and 5 of 14 elements' signs were wrong too. For equal times the compounds' differed by 57%, with no sign wrong. With the phonons' own scattering they differed by 39%, with no sign wrong, in the 14 that gave a value. Most of the measurements are of films or were read off figures, and three doubtful ones were left out. Other studies of three of our worst misses, which we looked for only afterwards, differ from those used by up to tenfold and lie nearer to ours, so these figures may overstate our errors up to twofold.", "doubts": ["Some of these results are doubtful; see the notes after them."], "with_the_phonons'_scattering": "Its phonons weren't calculated, so its stability is unchecked too.", "Hall_coefficient_at_295_K_for_assumed_scattering_1e-10_m3_C": {"r²SCAN": {"equal_mean_free_paths": -12.3, "equal_relaxation_times": -19.3}, "PBEsol": {"equal_mean_free_paths": -11.6, "equal_relaxation_times": -13.5}, "LAK": {"equal_mean_free_paths": -12.9, "equal_relaxation_times": -23.8}, "HSE06": {"equal_mean_free_paths": -12.0, "equal_relaxation_times": -19.8}, "r²SCAN with spin–orbit coupling": {"equal_mean_free_paths": -11.2, "equal_relaxation_times": -18.2}}, "its_mean_for_equal_paths": {"sign": "All 5 methods with a value have it negative, though they share that assumption.", "range_across_methods_1e-10_m3_C": 1.7, "as_percent_of_their_mean_size": 14.0}, "from_that_mean": {"r²SCAN": {"sign": "as of electrons", "Hall_density_1e22_per_cm3": 0.507, "Hall_density_per_atom": 0.147, "Hall_mobility_for_each_nm_of_path_cm2_V_s": 2.78}, "PBEsol": {"sign": "as of electrons", "Hall_density_1e22_per_cm3": 0.536, "Hall_density_per_atom": 0.156, "Hall_mobility_for_each_nm_of_path_cm2_V_s": 2.67}, "LAK": {"sign": "as of electrons", "Hall_density_1e22_per_cm3": 0.483, "Hall_density_per_atom": 0.14, "Hall_mobility_for_each_nm_of_path_cm2_V_s": 2.81}, "HSE06": {"sign": "as of electrons", "Hall_density_1e22_per_cm3": 0.521, "Hall_density_per_atom": 0.151, "Hall_mobility_for_each_nm_of_path_cm2_V_s": 2.73}, "r²SCAN with spin–orbit coupling": {"sign": "as of electrons", "Hall_density_1e22_per_cm3": 0.556, "Hall_density_per_atom": 0.161, "Hall_mobility_for_each_nm_of_path_cm2_V_s": 2.42}}, "by_band_in_r²SCAN_for_equal_paths": {"about": "The bands near the Fermi level, upwards in energy, but for those with next to no part. Two that a screw axis sticks together on a face of the zone count as one.", "bands": [{"percent_of_the_conductivity": 0.0, "part_of_the_mean_Hall_coefficient_1e-10_m3_C": 0.011}, {"percent_of_the_conductivity": 0.1, "part_of_the_mean_Hall_coefficient_1e-10_m3_C": 0.061}, {"percent_of_the_conductivity": 1.5, "part_of_the_mean_Hall_coefficient_1e-10_m3_C": 0.629}, {"percent_of_the_conductivity": 45.0, "part_of_the_mean_Hall_coefficient_1e-10_m3_C": 5.99}, {"percent_of_the_conductivity": 44.3, "part_of_the_mean_Hall_coefficient_1e-10_m3_C": -14.7}, {"percent_of_the_conductivity": 9.0, "part_of_the_mean_Hall_coefficient_1e-10_m3_C": -4.23}, {"percent_of_the_conductivity": 0.0, "part_of_the_mean_Hall_coefficient_1e-10_m3_C": -0.028}]}, "magnetoresistance": {"about": "The rise of the resistivity in a field, in % and to no finer than 0.001, for equal paths. It depends only on the field times the path. A mean is over fields and currents along x, y and z. These values have no lab check.", "transverse_mean": {"r²SCAN": {"100 T nm": 3.7, "1000 T nm": 88.0}, "PBEsol": {"100 T nm": 3.9, "1000 T nm": 92.0}, "LAK": {"100 T nm": 3.7, "1000 T nm": 90.0}, "HSE06": {"100 T nm": 3.2, "1000 T nm": 93.0}, "r²SCAN with spin–orbit coupling": {"100 T nm": 3.7, "1000 T nm": 93.0}}, "longitudinal_mean": {"r²SCAN": {"100 T nm": 1.2, "1000 T nm": 16.0}, "PBEsol": {"100 T nm": 1.4, "1000 T nm": 16.0}, "LAK": {"100 T nm": 1.3, "1000 T nm": 16.0}, "HSE06": {"100 T nm": 0.79, "1000 T nm": 9.9}, "r²SCAN with spin–orbit coupling": {"100 T nm": 1.2, "1000 T nm": 15.0}}}, "Fermi_surface": {"r²SCAN": {"rho_lambda_1e-16_ohm_m2": 44.2, "mean_speed_1e5_m_s": 1.77, "ballistic_conductance_1e15_S_m2": {"(001)": 0.17, "(110)": 0.168, "(111)": 0.17}}, "PBEsol": {"rho_lambda_1e-16_ohm_m2": 43.5, "mean_speed_1e5_m_s": 1.55, "ballistic_conductance_1e15_S_m2": {"(001)": 0.172, "(110)": 0.171, "(111)": 0.173}}, "LAK": {"rho_lambda_1e-16_ohm_m2": 46.0, "mean_speed_1e5_m_s": 1.88, "ballistic_conductance_1e15_S_m2": {"(001)": 0.165, "(110)": 0.161, "(111)": 0.162}}, "HSE06": {"rho_lambda_1e-16_ohm_m2": 43.9, "mean_speed_1e5_m_s": 2.45, "ballistic_conductance_1e15_S_m2": {"(001)": 0.174, "(110)": 0.168, "(111)": 0.17}}, "r²SCAN with spin–orbit coupling": {"rho_lambda_1e-16_ohm_m2": 46.5, "mean_speed_1e5_m_s": 1.72, "ballistic_conductance_1e15_S_m2": {"(001)": 0.162, "(110)": 0.16, "(111)": 0.161}}}, "at_0_K": {"Hall_coefficient_1e-10_m3_C": {"r²SCAN": {"equal_mean_free_paths": -6.24, "equal_relaxation_times": -13.6}, "PBEsol": {"equal_mean_free_paths": -11.9, "equal_relaxation_times": -10.8}, "LAK": {"equal_mean_free_paths": -8.4, "equal_relaxation_times": -18.4}, "HSE06": {"equal_mean_free_paths": -14.0, "equal_relaxation_times": -17.3}, "r²SCAN with spin–orbit coupling": {"equal_mean_free_paths": -6.13, "equal_relaxation_times": -12.9}}, "largest_change_of_a_component_with_finer_meshes_and_sheets_in_r²SCAN": {"equal_mean_free_paths": {"1e-10_m3_C": 0.007, "percent_of_the_largest_component": 0.1}, "equal_relaxation_times": {"1e-10_m3_C": 0.038, "percent_of_the_largest_component": 0.3}}}, "copper_calculated_likewise": {"Hall_coefficient_at_295_K_1e-10_m3_C": {"with_the_phonons'_scattering": {"r²SCAN": -0.399, "PBEsol": -0.389, "RPBE": -0.477}, "equal_mean_free_paths": {"r²SCAN": -0.357, "PBEsol": -0.358, "LAK": -0.35, "HSE06": -0.375}, "equal_relaxation_times": {"r²SCAN": -0.452, "PBEsol": -0.453, "LAK": -0.444, "HSE06": -0.472}}, "transverse_magnetoresistance_at_100_T_nm_percent": {"r²SCAN": 0.027, "PBEsol": 0.027, "LAK": 0.027, "HSE06": 0.028}}, "structure_in_r²SCAN": {"conventional_cell": {"lengths_A": [14.0687, 14.0687, 14.0687], "angles_deg": [90.0, 90.0, 90.0]}, "primitive_vectors_A": [[0.0, 7.0343, 7.0343], [7.0343, 0.0, 7.0343], [7.0343, 7.0343, 0.0]], "fractional_sites": [["La", 0.0954, 0.0954, 0.0954], ["La", 0.0954, 0.0954, 0.7138], ["La", 0.0954, 0.7138, 0.0954], ["La", 0.7138, 0.0954, 0.0954], ["La", 0.6915, 0.3085, 0.3085], ["La", 0.3085, 0.6915, 0.6915], ["La", 0.3085, 0.6915, 0.3085], ["La", 0.6915, 0.3085, 0.6915], ["La", 0.3085, 0.3085, 0.6915], ["La", 0.6915, 0.6915, 0.3085], ["La", 0.9393, 0.5607, 0.5607], ["La", 0.5607, 0.9393, 0.9393], ["La", 0.5607, 0.9393, 0.5607], ["La", 0.9393, 0.5607, 0.9393], ["La", 0.5607, 0.5607, 0.9393], ["La", 0.9393, 0.9393, 0.5607], ["Co", 0.8896, 0.8896, 0.8896], ["Co", 0.8896, 0.8896, 0.3312], ["Co", 0.8896, 0.3312, 0.8896], ["Co", 0.3312, 0.8896, 0.8896], ["Cd", 0.3277, 0.3277, 0.3277], ["Cd", 0.3277, 0.3277, 0.0169], ["Cd", 0.3277, 0.0169, 0.3277], ["Cd", 0.0169, 0.3277, 0.3277]]}, "notes_on_the_results": {"doubts": ["In HSE06 the program warned of a possible lower state, with a gap or unpaired spins, though true metals can get that warning too. None was searched for."]}, "run_times": ["r²SCAN relaxation of the crystal, with a search for lower electronic states, in our DFT code (24 atoms): 2,310 s on 32 vCPUs (Intel Xeon).", "r²SCAN Fermi sheets at 295 K, with their orbits in a magnetic field, in our DFT code, in which at least one calculation stopped for want of memory: 165 s on 16 vCPUs (AMD EPYC).", "r²SCAN Fermi sheets at 295 K, with their orbits in a magnetic field, in our DFT code (24 atoms): 145 s on 16 vCPUs (Intel Xeon).", "r²SCAN Fermi sheets at 0 K, with their orbits in a magnetic field, in our DFT code, 2 runs (24 atoms): 99 to 266 s each on 16 vCPUs (Intel Xeon).", "PBEsol Fermi sheets at 295 K, with their orbits in a magnetic field, in our DFT code, in which at least one calculation stopped for want of memory: 211 s on 16 vCPUs (AMD EPYC).", "PBEsol Fermi sheets at 295 K, with their orbits in a magnetic field, in our DFT code (24 atoms): 182 s on 16 vCPUs (Intel Xeon).", "PBEsol Fermi sheets at 0 K, with their orbits in a magnetic field, in our DFT code (24 atoms): 47 s on 16 vCPUs (AMD EPYC).", "LAK Fermi sheets at 295 K, with their orbits in a magnetic field, in our DFT code, in which at least one calculation stopped for want of memory: 227 s on 16 vCPUs (AMD EPYC).", "LAK Fermi sheets at 295 K, with their orbits in a magnetic field, in our DFT code (24 atoms): 132 s on 16 vCPUs (AMD EPYC 9755).", "LAK Fermi sheets at 0 K, with their orbits in a magnetic field, in our DFT code (24 atoms): 197 s on 16 vCPUs (Intel Xeon Platinum 8259CL).", "HSE06 Fermi sheets at 295 K, with their orbits in a magnetic field, in our DFT code, in which at least one calculation stopped for want of memory: 880 s on 16 vCPUs (Intel Xeon).", "HSE06 Fermi sheets at 295 K, with their orbits in a magnetic field, in our DFT code (24 atoms): 172 s on 16 vCPUs (Intel Xeon).", "HSE06 Fermi sheets at 0 K, with their orbits in a magnetic field, in our DFT code (24 atoms): 614 s on 16 vCPUs (Intel Xeon).", "r²SCAN with spin–orbit coupling Fermi sheets at 295 K, with their orbits in a magnetic field, in our DFT code, in which at least one calculation stopped for want of memory: 2,871 s on 16 vCPUs (Intel Xeon).", "r²SCAN with spin–orbit coupling Fermi sheets at 295 K, with their orbits in a magnetic field, in our DFT code (24 atoms): 430 s on 16 vCPUs (Intel Xeon).", "r²SCAN with spin–orbit coupling Fermi sheets at 0 K, with their orbits in a magnetic field, in our DFT code (24 atoms): 695 s on 16 vCPUs (Intel Xeon).", "r²SCAN Fermi sheets at 295 K, for the sum over their triangles, in our DFT code (24 atoms): 329 s on 16 vCPUs (AMD EPYC).", "PBEsol Fermi sheets at 295 K, for the sum over their triangles, in our DFT code (24 atoms): 227 s on 16 vCPUs (AMD EPYC).", "LAK Fermi sheets at 295 K, for the sum over their triangles, in our DFT code, 2 runs (24 atoms): 185 to 637 s each on 16 vCPUs (AMD EPYC, Intel Xeon).", "HSE06 Fermi sheets at 295 K, for the sum over their triangles, in our DFT code, 2 runs (24 atoms): 575 to 3,579 s each on 16 vCPUs (Intel Xeon).", "r²SCAN with spin–orbit coupling Fermi sheets at 295 K, for the sum over their triangles, in our DFT code, in which at least one calculation stopped for want of memory, 2 runs: 597 to 895 s each on 16 vCPUs (AMD EPYC, Intel Xeon).", "r²SCAN with spin–orbit coupling Fermi sheets at 295 K, for the sum over their triangles, in our DFT code, in which at least one calculation stopped for want of memory, 2 runs: 762 to 1,133 s each on 32 vCPUs (AMD EPYC, Intel Xeon).", "r²SCAN with spin–orbit coupling Fermi sheets at 295 K, for the sum over their triangles, in our DFT code, 2 runs (24 atoms): 467 to 2,596 s each on 32 vCPUs (AMD EPYC, Intel Xeon)."]}